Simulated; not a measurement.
{"material": "amorphous Al₀.₆Sr₀.₄O₁.₃ on GaN", "family": "amorphous insulators on GaN and silicon carbide", "design": {"channel": "GaN", "host": "Al", "guest": "Sr", "share": 0.4, "nitrogen": 0}, "what": "one cell of amorphous Al₀.₆Sr₀.₄O₁.₃", "formula": "Al30Sr20O65", "method": "Quenched from the melt with the learned potential PET-MAD, which also gave the vibrations, and relaxed with its cell in r²SCAN (our DFT code). The gap with vibrations is from one snapshot, so its difference from the gap at rest is noisy. A gap is at Γ. It passes over one filled level for every 20 anions, and up to as many empty ones that are spread over fewer than ten atoms. Our DFT code is version 0.2.0, and VASP is version 6.6.1, in our patched build r10. PET-MAD gives forces in two ways, as the gradient of its energy and by a quicker direct prediction, which needn't agree with it. This cell was quenched with the gradient, and the glasses in the method's own check against measurements with the direct forces. The optical permittivity is from r²SCAN in VASP.", "check_against_measurements": {"summary": "Barriers for holes were compared with 18 photoemission values from three groups, mostly of simple oxides on GaN. A change of insulator within one group's values was 0.63 eV off, against 1.03 eV for predicting no change, but among the metal oxides alone it was hardly better than predicting no change. Barriers for electrons failed the same check (1.6 eV off, no better than no change), and oxynitrides, the interface's own dipole and the other properties are unchecked.", "properties": {"barrier for holes": {"bar": "missed, with an error in a change of 0.63 eV, where 0.5 was allowed and predicting no change gives 1.03", "least_change_taken_as_resolved": "0.65 eV"}}, "failed": {"barrier for electrons": "an error in a change of 1.63 eV, against a bar of 0.50 and 1.60 for predicting no change"}}, "known_limit": "Against 12 measured cases on GaN and SiC, ten of this method's conduction edges were within about 0.8 eV, as often high as low. MgO's was about 3 eV too low, and that of an oxide of Al and Ti 1.5 eV too high. So a change in the barrier for electrons between insulators was no better than predicting none.", "caveats": ["By our own rule, a cell is partly crystallised if its cations' strongest Bragg peak is over half a perfect crystal's. Glassy ones have 0.15 to 0.4 of it, and some lie between.", "The hybrid's gaps of these glasses can miss those of real films by about 2 eV either way. Silica's is 9.9 eV against a measured 8.9 (Afanas'ev and Stesmans, 2000), and MgO's barriers on GaN are 2.3 eV for holes and 0.1 for electrons, against a measured 1.2 and 2.8 (Supardan and colleagues, 2019)."], "quench_ps": 13.8, "partly_crystallised": false, "density_g_cm3": 3.47, "optical_permittivity_zz": 2.739, "gap_ev": {"r2scan": 3.572, "hse06": 4.594, "dielectric_dependent_pbe0": 6.393, "dielectric_dependent_pbe0_with_vibrations": 6.211}, "cations": {"Al": {"anions_around": 4.133, "median_bond_angstrom": 1.772}, "Sr": {"anions_around": 5.75, "median_bond_angstrom": 2.55}}, "largest_force_left_ev_angstrom": 0.022, "structure_from_learned_potential": {"lattice_angstrom": [[12.075, 0.0, 0.0], [0.0, 12.075, 0.0], [0.0, 0.0, 12.075]], "sites_fractional": [["O", 0.9271, 0.8567, 0.7732], ["Al", 0.5795, 0.7093, 0.424], ["O", 0.9819, 0.165, 0.6835], ["O", 0.7526, 0.0785, 0.0588], ["Al", 0.5099, 0.3967, 0.7887], ["O", 0.0546, 0.8852, 0.3709], ["Sr", 0.1081, 0.1634, 0.2882], ["Sr", 0.709, 0.7747, 0.6413], ["Al", 0.2711, 0.7221, 0.87], ["Sr", 0.3957, 0.5941, 0.1798], ["O", 0.3354, 0.935, 0.5222], ["Al", 0.761, 0.5355, 0.2449], ["O", 0.7827, 0.8554, 0.0641], ["Sr", 0.9369, 0.462, 0.9929], ["O", 0.8849, 0.0008, 0.2437], ["Sr", 0.37, 0.1733, 0.8006], ["Al", 0.4745, 0.9055, 0.5466], ["Al", 0.7252, 0.3599, 0.6448], ["O", 0.5186, 0.694, 0.2978], ["Sr", 0.1333, 0.1047, 0.0003], ["O", 0.5318, 0.9306, 0.6802], ["O", 0.0413, 0.5953, 0.2828], ["Sr", 0.022, 0.9675, 0.5494], ["O", 0.5375, 0.2931, 0.8817], ["O", 0.2335, 0.4473, 0.841], ["Sr", 0.0221, 0.6418, 0.6765], ["O", 0.0352, 0.3547, 0.2398], ["O", 0.779, 0.67, 0.1948], ["Sr", 0.9067, 0.7365, 0.3638], ["O", 0.4101, 0.7787, 0.862], ["O", 0.6007, 0.4302, 0.6788], ["Al", 0.8945, 0.3032, 0.184], ["O", 0.2433, 0.4769, 0.2717], ["O", 0.4037, 0.1729, 0.5797], ["O", 0.1489, 0.7953, 0.893], ["O", 0.1165, 0.8164, 0.6557], ["O", 0.8589, 0.679, 0.5571], ["Al", 0.9708, 0.473, 0.3176], ["Sr", 0.7954, 0.9508, 0.8861], ["O", 0.7996, 0.3102, 0.0569], ["Sr", 0.2581, 0.906, 0.3182], ["Al", 0.6629, 0.9429, 0.3811], ["Al", 0.1601, 0.4, 0.1782], ["O", 0.8222, 0.4603, 0.6122], ["Al", 0.8566, 0.1023, 0.3511], ["Al", 0.3002, 0.0804, 0.519], ["Sr", 0.5558, 0.1243, 0.0206], ["O", 0.2558, 0.3485, 0.503], ["O", 0.6354, 0.5861, 0.5046], ["O", 0.6944, 0.8045, 0.4221], ["O", 0.6366, 0.4693, 0.2325], ["Al", 0.2592, 0.4894, 0.9761], ["O", 0.9753, 0.1229, 0.426], ["O", 0.0282, 0.4239, 0.4429], ["Al", 0.5239, 0.8684, 0.8147], ["Al", 0.1263, 0.3664, 0.7778], ["O", 0.99, 0.3512, 0.8321], ["O", 0.1817, 0.5891, 0.4757], ["O", 0.1142, 0.446, 0.6566], ["O", 0.5466, 0.9883, 0.4536], ["Al", 0.5275, 0.4949, 0.5616], ["Al", 0.1798, 0.6007, 0.3295], ["O", 0.9694, 0.8042, 0.1734], ["Al", 0.3787, 0.319, 0.5719], ["Al", 0.3579, 0.2738, 0.0829], ["O", 0.9698, 0.1935, 0.1102], ["O", 0.8227, 0.233, 0.2922], ["O", 0.2791, 0.1107, 0.3788], ["O", 0.3456, 0.1614, 0.9935], ["Sr", 0.3513, 0.2967, 0.3322], ["O", 0.1353, 0.4721, 0.0545], ["Sr", 0.1136, 0.6981, 0.0823], ["O", 0.1823, 0.0863, 0.601], ["Al", 0.3333, 0.5159, 0.7383], ["Al", 0.9085, 0.2333, 0.7903], ["O", 0.6558, 0.9524, 0.2357], ["Sr", 0.6091, 0.7702, 0.1412], ["Sr", 0.9245, 0.2839, 0.5311], ["O", 0.5412, 0.6265, 0.0227], ["O", 0.2461, 0.7101, 0.2617], ["Al", 0.7724, 0.9722, 0.1528], ["O", 0.8307, 0.5329, 0.3785], ["Al", 0.8654, 0.7381, 0.0963], ["Al", 0.5089, 0.6602, 0.887], ["O", 0.2337, 0.2737, 0.1634], ["Al", 0.7895, 0.5593, 0.5159], ["O", 0.4845, 0.3767, 0.4827], ["Al", 0.1152, 0.1219, 0.7221], ["O", 0.286, 0.6323, 0.9869], ["O", 0.8717, 0.4523, 0.198], ["O", 0.1266, 0.992, 0.1752], ["O", 0.7571, 0.0403, 0.4362], ["Al", 0.8518, 0.1782, 0.0244], ["O", 0.114, 0.0105, 0.8149], ["O", 0.8956, 0.1354, 0.8958], ["Al", 0.0745, 0.8703, 0.7875], ["O", 0.4037, 0.5501, 0.6099], ["O", 0.9288, 0.6531, 0.0029], ["O", 0.3868, 0.3622, 0.7124], ["O", 0.7779, 0.2646, 0.7373], ["Sr", 0.2903, 0.7275, 0.5755], ["O", 0.4953, 0.7643, 0.5285], ["O", 0.708, 0.2835, 0.5224], ["Al", 0.015, 0.9248, 0.2363], ["O", 0.5743, 0.9698, 0.9017], ["O", 0.4593, 0.5301, 0.831], ["Al", 0.1515, 0.4493, 0.5162], ["O", 0.3649, 0.4165, 0.044], ["O", 0.4801, 0.2645, 0.1665], ["O", 0.2592, 0.6419, 0.7502], ["Sr", 0.6251, 0.1188, 0.586], ["O", 0.1803, 0.2311, 0.7913], ["Sr", 0.5823, 0.4189, 0.0487], ["Sr", 0.6374, 0.3044, 0.3371], ["O", 0.6085, 0.7441, 0.8129]]}, "structure_after_r2scan": {"lattice_angstrom": [[11.692, 0.064, -0.269], [0.064, 12.085, 0.191], [-0.269, 0.191, 12.207]], "sites_fractional": [["O", 0.9022, 0.865, 0.7647], ["Al", 0.5822, 0.7156, 0.4237], ["O", 0.9797, 0.1711, 0.6828], ["O", 0.756, 0.0841, 0.054], ["Al", 0.5111, 0.3961, 0.789], ["O", 0.068, 0.8814, 0.3695], ["Sr", 0.1089, 0.1577, 0.28], ["Sr", 0.7367, 0.7796, 0.6602], ["Al", 0.2628, 0.7171, 0.8649], ["Sr", 0.4124, 0.5841, 0.1906], ["O", 0.3346, 0.9333, 0.5346], ["Al", 0.7489, 0.5445, 0.2443], ["O", 0.7769, 0.8625, 0.0592], ["Sr", 0.9329, 0.4683, 0.9834], ["O", 0.8905, 0.0015, 0.2421], ["Sr", 0.3856, 0.1674, 0.8133], ["Al", 0.4804, 0.9019, 0.5463], ["Al", 0.7238, 0.3553, 0.6419], ["O", 0.5208, 0.714, 0.2937], ["Sr", 0.1316, 0.1057, 0.996], ["O", 0.5502, 0.9257, 0.6765], ["O", 0.0391, 0.5967, 0.281], ["Sr", 0.0319, 0.9657, 0.5391], ["O", 0.539, 0.2936, 0.8877], ["O", 0.2365, 0.4388, 0.8531], ["Sr", 0.0336, 0.6262, 0.6736], ["O", 0.0329, 0.3597, 0.2462], ["O", 0.7718, 0.6791, 0.1952], ["Sr", 0.9082, 0.7375, 0.3656], ["O", 0.4038, 0.7753, 0.8481], ["O", 0.6003, 0.429, 0.6787], ["Al", 0.8917, 0.3107, 0.1819], ["O", 0.2469, 0.4772, 0.2768], ["O", 0.4123, 0.1692, 0.5841], ["O", 0.1347, 0.7858, 0.8884], ["O", 0.1017, 0.8129, 0.6582], ["O", 0.8641, 0.6729, 0.5574], ["Al", 0.9661, 0.4768, 0.319], ["Sr", 0.7836, 0.9677, 0.8842], ["O", 0.7982, 0.3193, 0.0494], ["Sr", 0.2782, 0.9022, 0.3208], ["Al", 0.6596, 0.945, 0.3734], ["Al", 0.1593, 0.4034, 0.1835], ["O", 0.8256, 0.4534, 0.611], ["Al", 0.8566, 0.1031, 0.3432], ["Al", 0.3023, 0.0789, 0.5262], ["Sr", 0.5489, 0.1096, 0.0472], ["O", 0.2523, 0.3375, 0.4989], ["O", 0.6314, 0.5846, 0.5006], ["O", 0.7002, 0.8096, 0.423], ["O", 0.6175, 0.4828, 0.2314], ["Al", 0.262, 0.4897, 0.9822], ["O", 0.9799, 0.1235, 0.4202], ["O", 0.0247, 0.4314, 0.45], ["Al", 0.5229, 0.8663, 0.811], ["Al", 0.1345, 0.3593, 0.7811], ["O", 0.9908, 0.3588, 0.821], ["O", 0.1857, 0.59, 0.4731], ["O", 0.1543, 0.4458, 0.6606], ["O", 0.5405, 0.9846, 0.445], ["Al", 0.5212, 0.4987, 0.5623], ["Al", 0.1838, 0.6026, 0.3281], ["O", 0.9701, 0.8055, 0.1723], ["Al", 0.38, 0.3144, 0.5752], ["Al", 0.3596, 0.2738, 0.0924], ["O", 0.9728, 0.2029, 0.1128], ["O", 0.8177, 0.2344, 0.2839], ["O", 0.2802, 0.1056, 0.3854], ["O", 0.3447, 0.1628, 0.0048], ["Sr", 0.3542, 0.2883, 0.3396], ["O", 0.1343, 0.4755, 0.0576], ["Sr", 0.1159, 0.6993, 0.0823], ["O", 0.1853, 0.0874, 0.6081], ["Al", 0.3156, 0.5052, 0.7326], ["Al", 0.9089, 0.237, 0.7877], ["O", 0.6516, 0.9604, 0.2264], ["Sr", 0.5974, 0.7795, 0.1271], ["Sr", 0.925, 0.2792, 0.5205], ["O", 0.5452, 0.6247, 0.0198], ["O", 0.2514, 0.7095, 0.2589], ["Al", 0.7745, 0.9743, 0.1489], ["O", 0.8239, 0.5357, 0.3779], ["Al", 0.86, 0.7413, 0.0964], ["Al", 0.5092, 0.6563, 0.8831], ["O", 0.234, 0.2767, 0.1693], ["Al", 0.7888, 0.5572, 0.5157], ["O", 0.4807, 0.38, 0.4862], ["Al", 0.1148, 0.1174, 0.7245], ["O", 0.2876, 0.6319, 0.9852], ["O", 0.8584, 0.4567, 0.1994], ["O", 0.1353, 0.9883, 0.1725], ["O", 0.7559, 0.0432, 0.4262], ["Al", 0.8536, 0.1875, 0.0218], ["O", 0.1046, 0.0029, 0.8135], ["O", 0.9078, 0.1438, 0.9007], ["Al", 0.057, 0.8668, 0.7841], ["O", 0.3939, 0.548, 0.6114], ["O", 0.9195, 0.6561, 0.0053], ["O", 0.3835, 0.3559, 0.7133], ["O", 0.7678, 0.2563, 0.7401], ["Sr", 0.2889, 0.7289, 0.5808], ["O", 0.4915, 0.7622, 0.5231], ["O", 0.7089, 0.2814, 0.5207], ["Al", 0.024, 0.9208, 0.2348], ["O", 0.5537, 0.9728, 0.9003], ["O", 0.4597, 0.5276, 0.8285], ["Al", 0.1599, 0.4494, 0.5141], ["O", 0.3714, 0.4162, 0.0551], ["O", 0.4865, 0.2549, 0.1786], ["O", 0.2448, 0.6348, 0.7504], ["Sr", 0.6302, 0.1133, 0.5796], ["O", 0.1823, 0.2211, 0.8003], ["Sr", 0.5885, 0.418, 0.0435], ["Sr", 0.6358, 0.3135, 0.3357], ["O", 0.6133, 0.7448, 0.8197]]}, "run_times": ["r²SCAN and HSE06 on the channel's crystal in our DFT code (4 atoms): 11 s on 16 vCPUs (Intel Xeon).", "melt and quench of the insulator on the channel with PET-MAD, 10 runs (299 atoms): 1,103 to 1,937 s each on 16 vCPUs (AMD EPYC).", "r²SCAN relaxation of the stack in our DFT code, 10 runs (389 atoms): 391 to 664 s each on 16 vCPUs (AMD EPYC, Intel Xeon).", "melt, quench and vibrations of the glass with PET-MAD, on its energy's gradient, 6 runs (115 atoms): 4,241 to 4,320 s each on 4 vCPUs (AMD EPYC).", "r²SCAN relaxation of the glass in our DFT code, 6 runs (115 atoms): 135 to 462 s each on 16 vCPUs (AMD EPYC, Intel Xeon).", "levels of the glass in our DFT code, once with HSE06 and twice with dielectric-dependent PBE0, 6 runs (115 atoms): 207 to 743 s each on 16 vCPUs (AMD EPYC, Intel Xeon)."]}